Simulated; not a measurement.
{"formula": "Cs2NpSnTe4", "space_group": "P2/m", "property": "effective masses", "method": {"name": "r²SCAN+rVV10 without spin–orbit coupling or phonons, as the bare bands' conductivity masses, averaged over each edge's carriers at 300 K", "program": "The DFT code and BoltzTraP2 26.3.1", "known_error": "We have no test on magnets or on bands as narrow as its electrons', whose masses depend strongly on the functional, and whose real carriers often hop as small polarons."}, "notes": ["A carrier's mass is the harmonic mean over directions.", "The distance to the next band is the least at one k-point, among the states within 0.1 eV of the edge.", "The moments are held in their order, which a real crystal may have lost at 300 K. Another order, even of nearly the same energy, can halve or double a heavy mass.", "In reality an actinide's 5f bands are much changed by spin–orbit coupling and by correlation, which are left out, so the figures for any edge that is made of them are only a rough guide.", "The remaining notes are on the crystal's structure and ground state.", "A partly filled 5f shell has several states in r²SCAN, and a calculation can end in one that is up to 0.1 eV per atom above the lowest, with another gap and another ranking of the magnetic orders.", "The ground state's moments on neptunium are the spins alone, without the orbital moments that spin–orbit coupling brings. The real moments on neptunium, and their order, may be quite different, or they may vanish.", "r²SCAN+rVV10 can choose the wrong magnetic order, or give one to a crystal that really has none."], "caution": "Some of these results are doubtful; see the notes after them.", "values": {"electron_mass_mₑ": 4.1, "electron_masses_by_direction_mₑ": {"at 4° from a": 2.2, "along b": 4.5, "at 4° from the normal to the ab plane": 23}, "electron_density_of_states_mass_mₑ": 6.0, "effective_density_of_conduction_states_at_300_K_per_cm3": 3.7e+20, "distance_to_the_next_conduction_band_of_its_spin_eV": 0.02, "hole_mass_mₑ": 0.96, "hole_masses_by_direction_mₑ": {"at 5° from a": 0.48, "along b": 1.4, "at 5° from the normal to the ab plane": 3.6}, "hole_density_of_states_mass_mₑ": 1.2, "effective_density_of_valence_states_at_300_K_per_cm3": 3.5e+19, "distance_to_the_next_valence_band_of_its_spin_eV": 0.2}, "structure": {"cell": {"a": 8.035, "b": 4.588, "c": 9.091, "beta": 106.37}, "sites": [["Cs", "1a", 0, 0, 0], ["Cs", "1e", 0.5, 0.5, 0], ["Np", "1f", 0, 0.5, 0.5], ["Sn", "1g", 0.5, 0, 0.5], ["Te", "2m", 0.2227, 0, 0.6887], ["Te", "2n", 0.258, 0.5, 0.3115]], "relaxed_in": "r²SCAN+rVV10", "starting_structure": "a calculated one from the Alexandria database"}, "ground_state": {"method": "r²SCAN+rVV10", "program": "dft", "energy_above_hull_meV_per_atom": 54, "magnetic_order": "antiferromagnetic"}, "notes_on_the_results": {"notes": ["HSE06 puts a band edge in another valley, so the masses may differ from these.", "The gap of these bands, 0.27 eV, is well under HSE06's, 0.53, so their edges may be other states than the real ones, or have other shapes.", "The magnetic cell is twice as large as the crystal's primitive cell. That folds the bands, so the next band can be the same one, brought from another wavevector.", "The remaining notes are on the crystal's structure and ground state.", "In r²SCAN+rVV10, a gap as narrow as this crystal's is often half the real one, or less."]}, "run_times": {"this_property": ["r²SCAN+rVV10 single point with band energies, 6 runs (16 atoms, 60 k-points, spin-polarised): from 2.5 min (bands at 28 k-points) to 15 min (bands at 262 k-points) on 16 vCPUs, summing to 39 min.", "BoltzTraP2, band interpolation and Boltzmann transport (16 atoms, 10 bands, 725 irreducible k-points): 13 s on 4 vCPUs (AMD EPYC).", "Together these used 10 vCPU-hours."]}}